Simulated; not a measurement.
{"formula": "Zn2TaN3", "space_group": "Cmc2_1", "property": "Seebeck coefficient against doping and temperature", "of": {"carriers": "holes"}, "method": {"name": "Boltzmann equation at a constant relaxation time, on HSE06's bands with spin–orbit coupling, as our own script fitted them to its levels and r²SCAN's", "program": "The DFT code and BoltzTraP2 26.3.1"}, "notes": ["BoltzTraP2 interpolated the bands from 158 k-points that symmetry leaves distinct, and misses further points near the edges by about 1 meV.", "Each mass is that of one parabolic band with as many holes and the same conductivity or Seebeck coefficient.", "The values without an axis are for grains of all orientations side by side.", "While one sign of carrier conducts, the coefficient depends on how the relaxation time changes with energy, and not on its length. The second set of values has scattering in proportion to the density of states, which in doped crystals missed measurements by more, nearly always falling short, and sometimes had the wrong sign.", "Doping only moves the Fermi level in the static crystal's bands, which is crude at 10²¹ per cm³. Phonon drag and polarons are left out, and whether the crystal can be so doped or so heated isn't calculated.", "The remaining notes are on the crystal's structure and ground state.", "The gap in r²SCAN is typically 20 to 30% too narrow, by our tests."], "caution": "Some of these results are doubtful; see the notes after them.", "structure": {"cell": {"a": 9.798, "b": 5.733, "c": 5.376}, "sites": [["Zn", "8b", 0.1721, 0.1616, 0], ["Ta", "4a", 0, 0.3298, 0.4902], ["N", "4a", 0, 0.3462, 0.8588], ["N", "8b", 0.1596, 0.1699, 0.3776]], "relaxed_in": "r²SCAN", "starting_structure": "a calculated one from the Materials Project"}, "values": {"net_doping_per_cm3": [1e+18, 1e+19, 1e+20, 1e+21], "seebeck_coefficient_microvolt_per_K": {"300 K": [614, 416, 228, 73], "600 K": [706, 508, 312, 132], "900 K": [761, 563, 366, 179]}, "seebeck_coefficient_with_scattering_by_density_of_states_microvolt_per_K": {"300 K": [532, 337, 162, 45], "600 K": [642, 445, 252, 80], "900 K": [697, 499, 302, 116]}, "seebeck_coefficient_by_axis_microvolt_per_K": {"a": {"300 K": [615, 417, 228, 72], "600 K": [700, 502, 306, 120], "900 K": [745, 546, 349, 157]}, "b": {"300 K": [603, 406, 220, 86], "600 K": [718, 521, 326, 159], "900 K": [787, 589, 393, 210]}, "c": {"300 K": [618, 420, 231, 70], "600 K": [709, 511, 315, 138], "900 K": [774, 576, 379, 197]}}, "conductivity_over_relaxation_time_1e18_per_ohm_m_s": {"300 K": [0.017, 0.17, 1.7, 14], "600 K": [0.015, 0.14, 1.4, 12], "900 K": [0.012, 0.12, 1.2, 10]}, "conductivity_over_relaxation_time_by_axis_1e18_per_ohm_m_s": {"a": {"300 K": [0.029, 0.29, 2.8, 24], "600 K": [0.024, 0.24, 2.4, 20], "900 K": [0.019, 0.19, 1.8, 16]}, "b": {"300 K": [0.0081, 0.081, 0.76, 6.3], "600 K": [0.0068, 0.068, 0.67, 6.2], "900 K": [0.0061, 0.061, 0.61, 5.8]}, "c": {"300 K": [0.015, 0.15, 1.4, 12], "600 K": [0.013, 0.13, 1.2, 11], "900 K": [0.011, 0.11, 1.1, 9.6]}}, "fermi_level_below_the_valence_band_top_eV": {"300 K": [-0.11, -0.05, 0.01, 0.13], "600 K": [-0.29, -0.17, -0.05, 0.11], "900 K": [-0.5, -0.32, -0.14, 0.06]}, "conductivity_mass_in_electron_masses": {"300 K": [1.6, 1.6, 1.7, 2.0], "600 K": [1.9, 1.9, 2.0, 2.3], "900 K": [2.4, 2.4, 2.4, 2.7]}, "seebeck_mass_in_electron_masses": {"300 K": [2.5, 2.6, 2.6, 2.5], "600 K": [2.6, 2.6, 2.6, 2.6], "900 K": [2.6, 2.6, 2.6, 2.7]}, "highest_power_factor_over_relaxation_time_1e10_W_per_m_K2_s": {"300 K": 10, "600 K": 22, "900 K": 33}, "doping_at_that_power_factor_per_cm3": {"300 K": 3e+20, "600 K": 7e+20, "900 K": 1e+21}, "seebeck_coefficient_at_that_power_factor_microvolt_per_K": {"300 K": 147, "600 K": 162, "900 K": 179}, "gap_of_these_bands_eV": 3.48}, "ground_state": {"method": "r²SCAN", "program": "dft", "energy_above_hull_meV_per_atom": 0, "magnetic_order": "none"}, "notes_on_the_results": {"notes": ["The bands are r²SCAN's, corrected by a fit to HSE06's own levels at 41 k-points. Near the edges the fit misses a point that is left out of it by about 2 meV, on average.", "The bands have a gap of 3.48 eV, against a gap of 2.63 eV in r²SCAN with spin–orbit coupling.", "Within 0.3 eV of their top, the valence bands have maxima at a point near k = (0, 0.67, 0) (2 valleys, with one spin), at a point near k = (0, 0.67, 0) (2 valleys, with one spin, 0.02 eV lower) and at the zone-boundary point k = (1, 0, 0) (one valley, 0.30 eV lower). Here k is in the reciprocal axes of the conventional cell. Valleys with a barrier of under 15 meV between them count as one. Where the coupling parts the spins, a valley that is named for a point may lie beside it.", "The highest power factor is sought among the dopings of 10¹⁷ to 10²¹ per cm³ that give the coefficient the carriers' own sign, and leave the Fermi level within 0.5 eV of the gap. At 900 K it is still rising at one of those limits."], "on_the_method": {"known_error": "In our only tests with gaps over 1 eV in r²SCAN, on three oxides and TiCoSb, whose gaps reach 2.2 eV, it fell short of all 14 measured coefficients, typically by a third."}}, "run_times": {"this_property": ["r²SCAN+SOC single point with band energies, 6 runs (12 atoms, 72 k-points): from 12 s (bands at 13 k-points) to 42 s (bands at 94 k-points) on 16 vCPUs (AMD EPYC), summing to 2.0 min.", "Gaussian-process model of a hybrid's correction to the bands, 3 runs: 2 s each on 4 vCPUs (AMD EPYC), summing to 6 s.", "HSE06+SOC single point with band energies, 2 runs (12 atoms, 3×3×3 k-mesh, light settings): 2.2 min (bands at 15 k-points) and 3.2 min (bands at 18 k-points) on 16 vCPUs (AMD EPYC).", "BoltzTraP2, band interpolation and Boltzmann transport (12 atoms, 20 bands, 158 irreducible k-points): 10 s on 4 vCPUs (AMD EPYC).", "BoltzTraP2, band interpolation and search for valleys (12 atoms, 20 bands, 158 irreducible k-points): 3 s on 4 vCPUs (AMD EPYC).", "Together these used 2.0 vCPU-hours."]}}